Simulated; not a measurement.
{"formula": "Sr3Ca2YTe6", "space_group": "C2/m", "property": "Bader charges", "method": {"name": "r²SCAN+rVV10, with Bader's analysis of the density", "program": "our DFT code", "known_error": "In our tests on over 100 crystals, our DFT code's and VASP's mean charges of an element differed by 0.01 e in the median, and by about 0.3 e at most, in perchlorates, where our DFT code's match a calculation with all the electrons."}, "notes": ["A Bader charge is not an oxidation state: in a salt it's usually smaller, and in an alloy it also counts how the atoms share the space.", "Our own script averages the atoms' charges, and gives any maximum of the density on a bond between two like atoms of a non-metal or metalloid to those atoms.", "Electrons between the atoms, as in an electride, count as an atom's unless the density has a maximum there.", "The values leave out spin–orbit coupling."], "structure": {"cell": {"a": 19.908, "b": 4.543, "c": 9.16, "beta": 103.53}, "sites": [["Sr", "2a", 0, 0, 0], ["Sr", "4i", 0.3325, 0, 0.6674], ["Ca", "4i", 0.3333, 0, 0.165], ["Y", "2c", 0, 0, 0.5], ["Te", "4i", 0.1611, 0, 0.589], ["Te", "4i", 0.1693, 0, 0.0764], ["Te", "4i", 0.4976, 0, 0.2626]], "relaxed_in": "r²SCAN+rVV10", "starting_structure": "a calculated one from the Alexandria database"}, "values": {"mean_charges_e": {"Sr": 1.44, "Ca": 1.46, "Y": 1.77, "Te": -1.5}, "mean_basin_volumes_Å3": {"Sr": 20.3, "Ca": 14.8, "Y": 17.7, "Te": 49.1}}, "ground_state": {"method": "r²SCAN+rVV10", "program": "our DFT code", "energy_above_hull_meV_per_atom": 22, "magnetic_order": "none"}, "notes_on_the_results": {"notes": ["The remaining notes are on the crystal's structure and ground state.", "The ground state's Fermi level lies about 0.7 eV above a gap of about 1.6 eV, with 1 electron between them for every 12 atoms."]}, "run_times": {"this_property": ["Our DFT code, r²SCAN+rVV10 single point with Bader charges (12 atoms, 240 k-points): 22 s on 16 vCPUs (AMD EPYC)."]}}